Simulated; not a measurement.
{"formula": "Mg6RhAg5", "space_group": "Immm", "property": "Bader charges", "method": {"name": "r²SCAN, with Bader's analysis of the density", "program": "our DFT code", "known_error": "In our tests on over 100 crystals, our DFT code's and VASP's mean charges of an element differed by 0.01 e in the median, and by about 0.3 e at most, in perchlorates, where our DFT code's match a calculation with all the electrons."}, "notes": ["A Bader charge is not an oxidation state: in a salt it's usually smaller, and in an alloy it also counts how the atoms share the space.", "Our own script averages the atoms' charges, and gives any maximum of the density on a bond between two like atoms of a non-metal or metalloid to those atoms.", "Electrons between the atoms, as in an electride, count as an atom's unless the density has a maximum there."], "values": {"mean_charges_e": {"Mg": 1.56, "Rh": -2.34, "Ag": -1.41}, "mean_basin_volumes_Å3": {"Mg": 6.0, "Rh": 31.7, "Ag": 28.2}}, "structure": {"cell": {"a": 4.607, "b": 6.551, "c": 13.852}, "sites": [["Mg", "4g", 0, 0.2339, 0], ["Mg", "8l", 0, 0.2578, 0.3401], ["Rh", "2b", 0, 0.5, 0.5], ["Ag", "2c", 0.5, 0.5, 0], ["Ag", "4i", 0, 0, 0.1711], ["Ag", "4j", 0.5, 0, 0.3314]], "relaxed_in": "r²SCAN", "starting_structure": "a calculated one from the Alexandria database"}, "ground_state": {"method": "r²SCAN", "program": "our DFT code", "energy_above_hull_meV_per_atom": 10, "magnetic_order": "none"}, "notes_on_the_results": {"notes": ["The remaining notes are on the crystal's structure and ground state.", "The crystal's relaxation began in space group C2/m with 12 atoms in the primitive cell, and ended within 0.03 Å of the higher symmetry of space group Immm."]}, "run_times": {"this_property": ["Our DFT code, r²SCAN single point with Bader charges (12 atoms, 432 k-points): 12 s on 16 vCPUs (AMD EPYC)."]}}